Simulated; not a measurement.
{"formula": "Cu2CdSiTe4", "space_group": "I-42m", "property": "Seebeck coefficient against doping and temperature", "of": {"carriers": "electrons"}, "method": {"name": "Boltzmann equation at a constant relaxation time, on r²SCAN's bands with spin–orbit coupling and without rVV10", "program": "The DFT code and BoltzTraP2 26.3.1", "known_error": "In our tests on 18 doped crystals with gaps under 1 eV in r²SCAN, it missed 76 measured coefficients by 24 μV/K in the median, and nine in ten by under 100."}, "notes": ["BoltzTraP2 interpolated the bands from 175 k-points that symmetry leaves distinct, and misses further points near the edges by about 1 meV.", "The undoped values hang on the gap, and the coefficient above all on the assumption that electrons and holes have the same relaxation time. At 300 and 600 K they hold only for a perfect crystal, since a real one's defects can outnumber so few carriers. At 300 K the coefficient can be tens of μV/K off, since the sums count no state over 18 kT from the Fermi level.", "Each mass is that of one parabolic band with as many electrons and the same conductivity or Seebeck coefficient. Those are of the electrons alone, and count the undoped crystal's own among them.", "The values without an axis are for grains of all orientations side by side.", "While one sign of carrier conducts, the coefficient depends on how the relaxation time changes with energy, and not on its length. The second set of values has scattering in proportion to the density of states, which in doped crystals missed measurements by more, nearly always falling short, and sometimes had the wrong sign.", "The highest power factor is sought among the dopings of 10¹⁷ to 10²¹ per cm³ that give the coefficient the carriers' own sign, and leave the Fermi level within 0.5 eV of the gap.", "Doping only moves the Fermi level in the static crystal's bands, which is crude at 10²¹ per cm³. Phonon drag and polarons are left out, and whether the crystal can be so doped or so heated isn't calculated.", "The remaining notes are on the crystal's structure and ground state.", "r²SCAN+rVV10 puts Cu's and Ag's filled d levels too high, so such a compound's gap is typically 0.6 to 1.1 eV too narrow, and can close.", "With spin–orbit coupling a gap in r²SCAN+rVV10 is usually too narrow, so it needn't be nearer the real one than the gap without."], "caution": "Some of these results are doubtful; see the notes after them.", "values": {"net_doping_per_cm3": [1e+18, 1e+19, 1e+20, 1e+21], "seebeck_coefficient_microvolt_per_K": {"300 K": [-386, -197, -64, -18], "600 K": [-475, -287, -121, -41], "900 K": [-265, -337, -169, -61]}, "seebeck_coefficient_with_scattering_by_density_of_states_microvolt_per_K": {"300 K": [-327, -146, -27, 41], "600 K": [-413, -223, -62, 44], "900 K": [-312, -269, -96, 35]}, "seebeck_coefficient_by_axis_microvolt_per_K": {"a": {"300 K": [-387, -198, -65, -24], "600 K": [-477, -288, -122, -47], "900 K": [-289, -340, -172, -67]}, "c": {"300 K": [-382, -195, -62, 2], "600 K": [-470, -283, -117, -19], "900 K": [-205, -327, -160, -40]}}, "conductivity_over_relaxation_time_1e18_per_ohm_m_s": {"300 K": [0.12, 1.2, 10, 48], "600 K": [0.11, 1.1, 9.5, 46], "900 K": [0.22, 0.96, 8.4, 42]}, "conductivity_over_relaxation_time_by_axis_1e18_per_ohm_m_s": {"a": {"300 K": [0.13, 1.3, 11, 57], "600 K": [0.12, 1.2, 11, 54], "900 K": [0.24, 1.1, 9.3, 50]}, "c": {"300 K": [0.097, 0.96, 8.2, 31], "600 K": [0.089, 0.86, 7.5, 29], "900 K": [0.19, 0.76, 6.5, 27]}}, "undoped_seebeck_coefficient_microvolt_per_K": {"300 K": -321, "600 K": -191, "900 K": -133}, "undoped_seebeck_coefficient_with_scattering_by_density_of_states_microvolt_per_K": {"300 K": -593, "600 K": -350, "900 K": -251}, "undoped_seebeck_coefficient_by_axis_microvolt_per_K": {"a": {"300 K": -390, "600 K": -233, "900 K": -166}, "c": {"300 K": -166, "600 K": -93, "900 K": -56}}, "undoped_conductivity_over_relaxation_time_1e18_per_ohm_m_s": {"300 K": 1.4e-05, "600 K": 0.014, "900 K": 0.19}, "undoped_conductivity_over_relaxation_time_by_axis_1e18_per_ohm_m_s": {"a": {"300 K": 1.5e-05, "600 K": 0.015, "900 K": 0.2}, "c": {"300 K": 1.3e-05, "600 K": 0.013, "900 K": 0.17}}, "undoped_carriers_of_each_sign_per_cm3": {"300 K": 79000000000000.0, "600 K": 8.7e+16, "900 K": 1.3e+18}, "fermi_level_above_the_conduction_band_bottom_eV": {"300 K": [-0.05, 0.02, 0.16, 0.49], "600 K": [-0.16, -0.03, 0.14, 0.47], "900 K": [-0.24, -0.11, 0.11, 0.44]}, "conductivity_mass_in_electron_masses": {"300 K": [0.24, 0.24, 0.27, 0.58], "600 K": [0.26, 0.26, 0.3, 0.61], "900 K": [0.3, 0.3, 0.34, 0.66]}, "seebeck_mass_in_electron_masses": {"300 K": [0.43, 0.44, 0.47, 0.61], "600 K": [0.46, 0.46, 0.49, 0.69], "900 K": [0.49, 0.49, 0.52, 0.7]}, "highest_power_factor_over_relaxation_time_1e10_W_per_m_K2_s": {"300 K": 5.1, "600 K": 14, "900 K": 24}, "doping_at_that_power_factor_per_cm3": {"300 K": 3e+19, "600 K": 8e+19, "900 K": 2e+20}, "seebeck_coefficient_at_that_power_factor_microvolt_per_K": {"300 K": -130, "600 K": -137, "900 K": -142}, "gap_of_these_bands_eV": 0.6}, "structure": {"cell": {"a": 6.117, "c": 11.784}, "sites": [["Cu", "4d", 0, 0.5, 0.25], ["Cd", "2a", 0, 0, 0], ["Si", "2b", 0, 0, 0.5], ["Te", "8i", 0.2299, 0.2299, 0.3651]], "relaxed_in": "r²SCAN+rVV10", "starting_structure": "a calculated one from the Materials Project"}, "ground_state": {"method": "r²SCAN+rVV10", "program": "dft", "energy_above_hull_meV_per_atom": 6, "magnetic_order": "none"}, "notes_on_the_results": {"notes": ["The undoped crystal's own electrons and holes change the coefficient by 10 μV/K or more up to 10¹⁹ per cm³ at 900 K, and the second set's often at heavier doping and lower temperature too. Those values hang on the gap, and on giving electrons and holes the same relaxation time. r²SCAN usually makes a gap too narrow. HSE06 gives these bands a gap of 1.10 eV.", "The bands have a gap of 0.60 eV, against a gap of 0.77 eV without spin–orbit coupling.", "Within 0.3 eV of their bottom, the conduction bands have minima at the zone-boundary point k = (0.5, 0.5, 0) (2 valleys) and at Γ (one valley, 0.02 eV higher). Here k is in the reciprocal axes of the conventional cell. Valleys with a barrier of under 15 meV between them count as one."]}, "run_times": {"this_property": ["r²SCAN single point, 2 runs (8 atoms): 9 s (75 k-points) and 16 s (200 k-points) on 4 vCPUs (AMD EPYC).", "r²SCAN single point with band energies, 2 runs (8 atoms, 5×5×5 k-mesh): 20 s (bands at 7 k-points) and 34 s (bands at 70 k-points) on 4 vCPUs.", "r²SCAN+SOC single point with band energies, 4 runs (8 atoms, 5×5×5 k-mesh): from 44 s (bands at 27 k-points) to 2.0 min (bands at 73 k-points) on 16 vCPUs (AMD EPYC), summing to 5.2 min.", "BoltzTraP2, band interpolation and Boltzmann transport (8 atoms, 14 bands, 175 irreducible k-points): 12 s on 4 vCPUs (AMD EPYC).", "BoltzTraP2, band interpolation and search for valleys (8 atoms, 14 bands, 175 irreducible k-points): 9 s on 4 vCPUs (AMD EPYC).", "Together these used 91 vCPU-minutes."]}}